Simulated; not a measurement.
{"formula": "Ga2SnSe4", "space_group": "Cccm", "property": "Seebeck coefficient against doping and temperature", "of": {"carriers": "electrons"}, "method": {"name": "Boltzmann equation at a constant relaxation time, on r²SCAN's bands with spin–orbit coupling and without rVV10", "program": "The DFT code and BoltzTraP2 26.3.1", "known_error": "In our only tests with gaps over 1 eV in r²SCAN, on three oxides and TiCoSb, whose gaps reach 2.2 eV, it fell short of all 14 measured coefficients, typically by a third. Our checks add no k-points between the lines that a note describes, so a value can occasionally be off by several times what they show, above all where many bands cross near an edge, as in a supercell."}, "notes": ["Each mass is that of one parabolic band with as many electrons and the same conductivity or Seebeck coefficient.", "The values without an axis are for grains of all orientations side by side.", "While one sign of carrier conducts, the coefficient depends on how the relaxation time changes with energy, and not on its length. The second set of values has scattering in proportion to the density of states, which in doped crystals missed measurements by more, nearly always falling short, and sometimes had the wrong sign.", "The highest power factor is sought among the dopings of 10¹⁷ to 10²¹ per cm³ that give the coefficient the carriers' own sign, and leave the Fermi level within 0.5 eV of the gap.", "Doping only moves the Fermi level in the static crystal's bands, which is crude at 10²¹ per cm³. Phonon drag and polarons are left out, and whether the crystal can be so doped or so heated isn't calculated.", "The remaining notes are on the crystal's structure and ground state.", "The gap in r²SCAN+rVV10 is typically 20 to 30% too narrow, by our tests."], "structure": {"cell": {"a": 6.26, "b": 10.628, "c": 10.673}, "sites": [["Ga", "8l", 0.0017, 0.2622, 0], ["Sn", "4a", 0, 0, 0.25], ["Se", "8k", 0.25, 0.25, 0.1736], ["Se", "8l", 0.2325, 0.9227, 0]], "relaxed_in": "r²SCAN+rVV10", "starting_structure": "a calculated one from the Alexandria database"}, "values": {"net_doping_per_cm3": [1e+18, 1e+19, 1e+20, 1e+21], "seebeck_coefficient_microvolt_per_K": {"300 K": [-497, -306, -146, -48], "600 K": [-623, -426, -239, -91], "900 K": [-688, -490, -296, -125]}, "seebeck_coefficient_with_scattering_by_density_of_states_microvolt_per_K": {"300 K": [-383, -196, -62, 6], "600 K": [-515, -319, -139, -24], "900 K": [-593, -395, -205, -64]}, "seebeck_coefficient_by_axis_microvolt_per_K": {"a": {"300 K": [-500, -308, -145, -33], "600 K": [-616, -419, -230, -80], "900 K": [-680, -482, -288, -119]}, "b": {"300 K": [-486, -294, -127, -90], "600 K": [-626, -430, -248, -140], "900 K": [-719, -522, -331, -174]}, "c": {"300 K": [-498, -308, -152, -47], "600 K": [-626, -429, -242, -82], "900 K": [-684, -486, -291, -111]}}, "conductivity_over_relaxation_time_1e18_per_ohm_m_s": {"300 K": [0.08, 0.78, 6.9, 37], "600 K": [0.055, 0.54, 5.0, 32], "900 K": [0.04, 0.4, 3.8, 28]}, "conductivity_over_relaxation_time_by_axis_1e18_per_ohm_m_s": {"a": {"300 K": [0.079, 0.78, 7.0, 33], "600 K": [0.054, 0.54, 4.9, 29], "900 K": [0.038, 0.38, 3.6, 25]}, "b": {"300 K": [0.037, 0.36, 3.0, 13], "600 K": [0.023, 0.23, 2.1, 15], "900 K": [0.019, 0.18, 1.8, 15]}, "c": {"300 K": [0.12, 1.2, 11, 65], "600 K": [0.087, 0.87, 8.1, 53], "900 K": [0.064, 0.63, 6.1, 44]}}, "undoped_seebeck_coefficient_microvolt_per_K": {"900 K": -20}, "undoped_seebeck_coefficient_with_scattering_by_density_of_states_microvolt_per_K": {"900 K": 264}, "undoped_seebeck_coefficient_by_axis_microvolt_per_K": {"a": {"900 K": -620}, "b": {"900 K": 217}, "c": {"900 K": 103}}, "undoped_conductivity_over_relaxation_time_1e18_per_ohm_m_s": {"900 K": 0.00049}, "undoped_conductivity_over_relaxation_time_by_axis_1e18_per_ohm_m_s": {"a": {"900 K": 0.0003}, "b": {"900 K": 0.0003}, "c": {"900 K": 0.00087}}, "undoped_carriers_of_each_sign_per_cm3": {"900 K": 6000000000000000.0}, "fermi_level_above_the_conduction_band_bottom_eV": {"300 K": [-0.07, -0.01, 0.07, 0.21], "600 K": [-0.23, -0.11, 0.02, 0.19], "900 K": [-0.42, -0.24, -0.06, 0.16]}, "conductivity_mass_in_electron_masses": {"300 K": [0.35, 0.36, 0.41, 0.76], "600 K": [0.51, 0.52, 0.56, 0.87], "900 K": [0.7, 0.71, 0.74, 1.0]}, "seebeck_mass_in_electron_masses": {"300 K": [1.0, 1.1, 1.3, 1.6], "600 K": [1.4, 1.4, 1.4, 1.6], "900 K": [1.5, 1.5, 1.5, 1.6]}, "highest_power_factor_over_relaxation_time_1e10_W_per_m_K2_s": {"300 K": 15, "600 K": 35, "900 K": 49}, "doping_at_that_power_factor_per_cm3": {"300 K": 1e+20, "600 K": 3e+20, "900 K": 5e+20}, "seebeck_coefficient_at_that_power_factor_microvolt_per_K": {"300 K": -125, "600 K": -158, "900 K": -172}, "gap_of_these_bands_eV": 1.6}, "ground_state": {"method": "r²SCAN+rVV10", "program": "dft", "energy_above_hull_meV_per_atom": 38, "magnetic_order": "none"}, "notes_on_the_results": {"notes": ["The bands have a gap of 1.60 eV, against a gap of 1.63 eV without spin–orbit coupling.", "Within 0.3 eV of their bottom, the conduction bands have minima at a point near k = (0.28, 1, 0) (2 valleys), at a point near k = (0.24, 0.29, 0) (4 valleys, 0.04 eV higher), at a point near k = (0, 0.69, 0) (2 valleys, 0.13 eV higher), at a point near k = (0.19, 1, 0) (2 valleys, 0.24 eV higher) and further off at other points. Here k is in the reciprocal axes of the conventional cell. Valleys with a barrier of under 15 meV between them count as one. Where two bands cross, the interpolation can make the crossing look like a valley.", "The sums count the calculated bands' states within 1.2 eV of the band edges, with BoltzTraP2's limit on the Fermi function's argument (fd._FD_XMAX) set to 60. For the second set, our script finds the mean squared velocity at each energy in bins of 0.005 meV, on up to eight randomly shifted k-meshes.", "BoltzTraP2 interpolated the bands from 795 k-points that symmetry leaves distinct, and misses further points near the edges by about 1 meV. The crystal's lattice planes lie up to 10.7 Å apart, so each k-point near a band edge was put on a line of 12 across the zone, at right angles to those planes. As a check, the sums were repeated with lines of half as many, and with a Fourier series that is smoother from one line to the next, each time with other random shifts. That changes the given tables of Seebeck coefficients and conductivities by 3% or less, with a coefficient's size taken as at least 86 μV/K and at most 500.", "The undoped values hang on the gap, and the coefficient above all on the assumption that electrons and holes have the same relaxation time. At 900 K the two sets disagree even in its sign, so the bands alone don't settle it. At 900 K they hold only for a perfect crystal, since a real one's defects can outnumber so few carriers. At 300 and 600 K so few carriers cross the gap that they aren't given."]}, "run_times": {"this_property": ["r²SCAN single point, 2 runs (14 atoms): 9 s (32 k-points) and 16 s (108 k-points) on 4 vCPUs (AMD EPYC).", "r²SCAN single point with band energies (14 atoms, 32 k-points, bands at 55 k-points): 11 s on 16 vCPUs (AMD EPYC).", "r²SCAN single point with band energies (14 atoms, 32 k-points, bands at 32 k-points): 31 s on 4 vCPUs (AMD EPYC).", "r²SCAN+SOC single point with band energies, 4 runs (14 atoms, 32 k-points): from 24 s (bands at 26 k-points) to 97 s (bands at 104 k-points) on 16 vCPUs (Intel Xeon), summing to 4.3 min.", "r²SCAN+SOC single point with band energies, 3 runs (14 atoms, 32 k-points): from 2.7 min (bands at 161 k-points) to 4.2 min (bands at 162 k-points) on 16 vCPUs (Intel Xeon), summing to 11 min.", "BoltzTraP2, band interpolation and Boltzmann transport, 3 runs (14 atoms, 12 bands): from 16 s (795 irreducible k-points) to 22 s (724 irreducible k-points) on 4 vCPUs (AMD EPYC), summing to 56 s.", "BoltzTraP2, band interpolation and search for valleys (14 atoms, 12 bands, 317 irreducible k-points): 3 s on 4 vCPUs (AMD EPYC).", "Together these used 4.2 vCPU-hours."]}}